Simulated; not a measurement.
{"formula": "ScTaVO6", "space_group": "P4_2nm", "property": "lattice thermal conductivity", "of": {"temperature_K": 300}, "method": {"name": "harmonic phonons by finite displacements in r²SCAN+U", "program": "Our DFT code for the forces and phonopy 4.13 for the interpolation, with our own scripts for the force constants and sums", "known_error": "In our tests of r²SCAN, 11 of 136 crystals with a measured structure had an imaginary mode, and in 7 crystals whose lowest mode was at 20i to 73i cm⁻¹, VASP's lay within 9 cm⁻¹ of it."}, "notes": ["The values leave out spin–orbit coupling.", "The remaining notes are on the crystal's structure and ground state.", "r²SCAN+U can choose the wrong magnetic order, or give one to a crystal that really has none.", "A U can give moments to a compound with one d electron that really has none, as it does the metal SrVO₃, and VO₂, whose ions really pair."], "caution": "Some of these results are doubtful; see the notes after them.", "values": {"conductivity_W_per_m_K": null}, "structure": {"cell": {"a": 4.66, "c": 9.236}, "sites": [["Sc", "2a", 0, 0, 0], ["Ta", "2a", 0, 0, 0.3382], ["V", "2a", 0, 0, 0.6698], ["O", "4c", 0.1871, 0.1871, 0.5052], ["O", "4c", 0.201, 0.201, 0.8274], ["O", "4c", 0.2107, 0.2107, 0.1803]], "relaxed_in": "r²SCAN+U (U = 1 eV on V)", "starting_structure": "a calculated one from the Alexandria database"}, "ground_state": {"method": "r²SCAN+U", "program": "our DFT code", "energy_above_hull_meV_per_atom": 50, "magnetic_order": "ferromagnetic"}, "notes_on_the_results": {"notes": ["No conductivity was calculated, since the Boltzmann equation needs every phonon to be real.", "There are imaginary modes at 6 of the 6 wavevectors that were calculated. The lowest calculated mode is 86i cm⁻¹ at Γ. It has 36% of its kinetic energy on Ta, 31% on V and 31% on O, and moves the atoms mostly perpendicular to c. V moves furthest. So the crystal would distort at 0 K, unless zero-point motion prevents it. Heat can make such a structure stable, which harmonic phonons can't show."]}, "run_times": {"this_property": ["Our DFT code, r²SCAN+U single point (18 atoms, 128 k-points, spin-polarised): 36 s on 4 vCPUs (AMD EPYC).", "Our DFT code, r²SCAN+U single point, 73 runs (spin-polarised): from 27 s (18 atoms, 128 k-points) to 1.8 min (36 atoms, 64 k-points) on 16 vCPUs, summing to 81 min.", "Our DFT code, PBEsol+U single point, 5 runs (18 atoms, spin-polarised): from 7 s (32 k-points, light settings) to 22 s (192 k-points) on 4 vCPUs (AMD EPYC), summing to 64 s.", "Our DFT code, PBEsol+U search for the lowest filling of the orbitals, 2 runs (18 atoms, 18 k-points, spin-polarised, light settings): 7 to 28 s each on 4 vCPUs (AMD EPYC).", "Our DFT code, PBEsol+U relaxation (18 atoms, 75 k-points, spin-polarised, 6 steps): 29 s on 4 vCPUs (AMD EPYC).", "Our DFT code, PBEsol+U single point with band energies, 2 runs (18 atoms, 192 k-points, spin-polarised): 13 s (bands at 29 k-points) and 18 s (bands at 60 k-points) on 16 vCPUs (AMD EPYC).", "Our DFT code, PBEsol+U single point with band energies (18 atoms, 192 k-points, bands at 27 k-points, spin-polarised): 41 s on 4 vCPUs (AMD EPYC).", "Our DFT code, PBEsol+U DFPT permittivity and Born charges with their ground state (18 atoms, 128 k-points, further k-points of its own for the field's response, spin-polarised): 64 s on 16 vCPUs (AMD EPYC).", "phonopy, phonon spectrum and thermal properties from given force constants (18 atoms): 3 s on 4 vCPUs (AMD EPYC).", "phonopy, phonon density of states from given force constants (18 atoms): 2 s on 4 vCPUs (AMD EPYC).", "Together these used 22 vCPU-hours."]}}